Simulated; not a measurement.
{"fragment": "SiH3SiH2SiH2", "formula": "Si3H7", "face": "CoSi₂(111)", "about": "Part of a network of reactions for the thermal atomic layer deposition of CoSi2 on itself. The slab was cut from the crystal at rev-vdW-DF2's lattice (a = 5.349 Å), and is 10.7 Å thick, with its lowest 50% of atoms held and Si outermost. In rev-vdW-DF2 it had the lowest surface energy of 18 endings of 9 low-index faces that aren't polar, each in its smallest cell, at chemical potentials midway between those of the film's equilibria with its two neighbouring solids. In rev-vdW-DF2's tests of this slab with Cl, CO and an adatom, a finer k-mesh than the energies' moved an energy of adsorption by up to 0.02 eV (1.6%), a wider cell (where the site was the same) by 0.01 eV (1.2%), and more held layers by 0.09 eV (7.5%), where the percentages are of those energies' mean size.", "method": "Plane-wave PAW DFT. rev-vdW-DF2 made the structures and vibrations, from starts that learned potentials proposed, and r²SCAN+rVV10, optB88-vdW and RPBE are single points on those structures. optB88-vdW is close kin to rev-vdW-DF2, so their agreement shows little, and RPBE has no dispersion, so it binds large fragments too weakly. A star marks what is adsorbed. Each fragment is alone in its cell on a clean face, where a film that grows is crowded and rough. Energies are electronic, with no zero-point energy unless they say so. The slab is Co36Si72, with its lowest 54 atoms held, in a cell of 1.12 nm² by 30 Å, with a dipole correction. Its k-mesh is 2×2 shifted for structures and 3×3 shifted for energies, which are extrapolated from a Gaussian smearing of 0.2 eV. Each energy had a search for lower electronic states. rev-vdW-DF2's also tested for a magnet, and the other methods have spin only where it found one. Free molecules and solids were relaxed in rev-vdW-DF2 too, in cells and meshes of their own, and each method has one cutoff for them and the slab. Atoms count as bonded within 1.22 times the sum of their covalent radii plus 0.1 Å, and hollows of different stacking aren't told apart. Wavenumbers are with the slab held still, so by the reduced mass the stretch of a bond to one of its atoms is too low, by up to about half where that atom is much the lighter.", "search": "The learned potential PET-MAD relaxed 112 starts, which were made by docking it at random sites. It then tried 64 changes to the lowest. Another learned potential relaxed 144 more starts. DFT relaxed 4 of the proposed structures.", "known_errors": ["Against 9 binding energies of H, O and small molecules on Ru, Rh and Ir, derived from measurements, the mean absolute error was 0.33 eV (29% of the mean size) in rev-vdW-DF2, 0.49 (43%) in r²SCAN+rVV10, 0.33 (29%) in optB88-vdW and 0.29 (25%) in RPBE. In rev-vdW-DF2, all of them were too strong. RPBE's error is mostly that of NH₃ and two alkanes, which it binds too weakly or not at all. In rev-vdW-DF2, 7 differences between them of over 0.2 eV (0.61 on average) were 25% off, and 100% had the right sign. So rev-vdW-DF2 missed our pass mark (0.2 eV and 25%, with differences under 50% off and 85% right in sign). Trends between faces are barely tested. No measured case had a halogen, a precursor or a large ligand, or was on Mo or a compound.", "A random 75 early fragments were searched again, about three times as hard and from another seed. In rev-vdW-DF2 that found a state over 0.1 eV lower (3% of a mean formation energy) in 6 of them, by at most 0.8 eV. The larger ones among them had had about 50 to 65 starts on PET-MAD, where later ones have 112."], "first_starts_that_became_something_else_on_PET-MAD": {"SiH3SiHSiH2* + H*": 2, "cyclo[SiH2SiH2SiH2]* + H*": 1, "SiH2SiH2SiH2* + H*": 1}, "formation_energy_eV": {"reaction": "3 SiH4(g) → SiH3SiH2SiH2* + 2.5 H2(g)", "rev-vdW-DF2": -1.04, "r²SCAN+rVV10": -1.11, "optB88-vdW": -0.97, "RPBE": -0.09, "range": "1.02 eV, 127% of their mean size (0.14 eV without RPBE)", "signs": "agree"}, "in_rev-vdW-DF2": {"bonded": "Si to 1 Co and 2 Si", "bonds_to_the_slab_Å": {"Si1–Co(s)": [2.38], "Si1–Si(s)": [2.84, 2.86]}, "own_bonds_Å": {"Si1–H2": 1.51, "Si1–H3": 1.51, "Si1–Si4": 2.38, "Si4–H5": 1.5, "Si4–H6": 1.5, "Si4–Si7": 2.36, "Si7–H8": 1.5, "Si7–H9": 1.5, "Si7–H10": 1.5}, "bader_charge_e": -0.0, "bader_charges_e": {"Si1": 1.3, "Si4": 1.24, "Si7": 1.94}, "work_function_eV": {"clean": 5.15, "with_it": 5.18}, "d_band_centre_of_the_bonded_atoms_when_clean_eV": -1.26, "largest_move_of_a_slab_atom_Å": 0.13, "wavenumbers_cm-1": "37 42 65 80 105 123 132 219 343 356 392 437 477 495 607 631 665 706 837 870 886 897 913 2033 2041 2097 2110 2127 2134 2143", "structure_Å": "Si1 0.00 0.00 1.83; H2 -0.18 -1.42 2.33; H3 -1.16 0.76 2.44; Si4 1.89 0.73 3.10; H5 2.50 1.96 2.50; H6 1.34 1.11 4.44; Si7 3.57 -0.90 3.41; H8 4.91 -0.31 3.09; H9 3.36 -2.10 2.54; H10 3.57 -1.35 4.83; Co(s) 0.01 0.13 -0.55; Si(s) -1.92 -0.98 -0.01; Si(s) 1.94 -0.98 -0.02"}, "doubts": ["Some of these results are doubtful; see the notes after them."], "notes_on_the_results": {"doubts": ["It has a pose 0.38 eV lower in rev-vdW-DF2 that counts as broken, though its Si–H distance is only 2.06 Å, so its energy depends on where a bond is taken to end.", "In DFT 2 of its 4 starts didn't stay whole, and the lowest of those became SiH3SiHSiH2* + H*, so this minimum may be a high and short-lived one, whose energy is no guide to how strongly the face binds it."]}, "run_times": ["a search for a fragment's poses with the learned potential PET-MAD (118 atoms): 792 s on 16 vCPUs (AMD EPYC).", "relaxations with a learned potential, and not DFT (118 atoms): 22 s on one shared H100.", "rev-vdW-DF2 relaxation of a slab, 5 runs (108 to 118 atoms): 32 to 600 s each on 16 vCPUs (AMD EPYC, Intel Xeon).", "rev-vdW-DF2 single point on a slab, with a search for lower electronic states, 3 runs (108 to 118 atoms): 27 to 652 s each on 16 vCPUs (AMD EPYC).", "r²SCAN+rVV10 single point on a slab, with a search for lower electronic states, 2 runs (108 to 118 atoms): 159 to 288 s each on 16 vCPUs (AMD EPYC).", "optB88-vdW single point on a slab, with a search for lower electronic states, 2 runs (108 to 118 atoms): 43 to 81 s each on 16 vCPUs (AMD EPYC).", "RPBE single point on a slab, with a search for lower electronic states, 2 runs (108 to 118 atoms): 38 to 62 s each on 16 vCPUs (AMD EPYC).", "rev-vdW-DF2 force constants of an adsorbate by finite differences in the DFT code, 2 runs (118 atoms): 540 to 622 s each on 16 vCPUs (AMD EPYC)."]}